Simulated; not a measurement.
{"formula": "Ti3Cu3O", "space_group": "Fd-3m", "property": "Bader charges", "method": {"name": "r²SCAN, with Bader's analysis of the density", "program": "our DFT code", "known_error": "In our tests on over 100 crystals, our DFT code's and VASP's mean charges of an element differed by 0.01 e in the median, and by about 0.3 e at most, in perchlorates, where our DFT code's match a calculation with all the electrons."}, "notes": ["Sites are numbered by element in the order of the structure's list, and are given only where an element's atoms differ by 0.05 e or more.", "A Bader charge is not an oxidation state: in a salt it's usually smaller, and in an alloy it also counts how the atoms share the space.", "Our own script averages the atoms' charges, and gives any maximum of the density on a bond between two like atoms of a non-metal or metalloid to those atoms.", "Electrons between the atoms, as in an electride, count as an atom's unless the density has a maximum there.", "The remaining notes are on the crystal's structure and ground state.", "r²SCAN binds monovalent Cu in oxides too weakly against divalent Cu and the metal, by about 0.1 eV for each Cu atom in our test against measurement. So it makes Cu₂O unstable against CuO and Cu, though the real one is stable."], "caution": "The crystal's structure or ground state is in some doubt; see the notes after the results.", "values": {"mean_charges_e": {"Ti": 1.26, "Cu": -0.76, "O": -1.5}, "charges_of_unlike_sites_e": {"Cu1": -0.51, "Cu2": -0.88}, "mean_basin_volumes_Å3": {"Ti": 10.9, "Cu": 14.9, "O": 9.7}}, "structure": {"origin_choice": 2, "cell": {"a": 11.166}, "sites": [["Ti", "48f", 0.439, 0.125, 0.125], ["Cu", "16c", 0, 0, 0], ["Cu", "32e", 0.2087, 0.2087, 0.2087], ["O", "16d", 0.5, 0.5, 0.5]], "relaxed_in": "r²SCAN", "starting_structure": "a measured one from the Crystallography Open Database"}, "ground_state": {"method": "r²SCAN", "program": "our DFT code", "energy_above_hull_meV_per_atom": 5, "magnetic_order": "ferromagnetic"}, "notes_on_the_results": {"notes": ["The remaining notes are on the crystal's structure and ground state.", "DFT often gives a metal weak moments that the real one lacks, so this one's may not be real."]}, "run_times": {"this_property": ["Our DFT code, r²SCAN single point with Bader charges (28 atoms, 432 k-points, spin-polarised): 52 s on 16 vCPUs (Intel Xeon)."]}}